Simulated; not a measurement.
{"formula": "Ni6IrPt", "space_group": "P4/mmm", "property": "orbital make-up of the electronic states", "method": {"name": "r²SCAN, with Löwdin's projections of the states", "program": "our DFT code", "known_error": "In our tests on 61 crystals, our DFT code and VASP agreed within 0.05 eV on a centre and 1 point on a share nine times in ten, but another choice of orbitals often changes a share by 10 to 60% of itself, and typically moves a centre by 0.1 eV, or by 0.3 for an early metal's d and 0.7 for a metal's p."}, "notes": ["Our DFT code projects the states on free atoms' orbitals, made orthogonal by Löwdin's method, and our own script averages over energy, so counts and shares are approximate.", "A shell's centre is the mean energy of the middle 80% of its filled states, over all its element's atoms, and its marks are the means around their 10% and 90% points. Its count includes its share of the bonds, so a formally empty shell has one too.", "Energies are from the Fermi level, and states are counted down to −12 eV. A shell may have gaps between its marks, so its centre is a mean and needn't be a level. Weight in a distant band can pull a mark far out, and the centre too.", "Densities of states are of both spins, and are converged to about 5%, except beside narrow peaks and in dips. Those at the Fermi level are averaged over about 0.1 eV, so beside a steep edge they take in its tail.", "The rest of the states lies in shells that aren't named, such as most elements' outer s, or in no orbital, as between the atoms. Most metals' empty p shells aren't projected on, so their neighbours' counts and shares take in part of that weight.", "These states are calculated without spin–orbit coupling, which would split Ir 5d and Pt 5d.", "The remaining notes are on the crystal's structure and ground state.", "The magnetic orders were compared without spin–orbit coupling, which is strong on Ir, and can change which is lowest.", "r²SCAN can give a metal moments that are too large, or that the real one lacks, and can choose the wrong order."], "values": {"filled_shells": {"Ni 3d": {"electrons_per_atom": 8.7, "centre_eV": -2.34, "lower_mark_eV": -4.6, "upper_mark_eV": -0.7}, "Ir 5d": {"electrons_per_atom": 8.1, "centre_eV": -3.41, "lower_mark_eV": -5.7, "upper_mark_eV": -0.6}, "Pt 5d": {"electrons_per_atom": 9.1, "centre_eV": -3.87, "lower_mark_eV": -5.8, "upper_mark_eV": -1.0}}, "states_at_the_fermi_level_per_eV_per_atom": 1.3, "mean_states_per_eV_per_atom_in_ranges_from_the_fermi_level": {"−1.5 to 0 eV": 1.6, "−0.3 to 0 eV": 1.12, "0 to 0.3 eV": 1.25, "0 to 1.5 eV": 0.71}, "shares_at_the_fermi_level_percent": {"Ni 3d": 77, "Ir 5d": 9, "Pt 5d": 7, "the rest": 7}, "states_at_the_fermi_level_per_eV_per_atom_of_its_element": {"Ni 3d": 1.33, "Ir 5d": 0.96, "Pt 5d": 0.69}}, "structure": {"cell": {"a": 3.611, "c": 7.222}, "sites": [["Ni", "1a", 0, 0, 0], ["Ni", "1b", 0, 0, 0.5], ["Ni", "4i", 0, 0.5, 0.2465], ["Ir", "1c", 0.5, 0.5, 0], ["Pt", "1d", 0.5, 0.5, 0.5]], "relaxed_in": "r²SCAN", "starting_structure": "a calculated one from the Alexandria database"}, "ground_state": {"method": "r²SCAN", "program": "our DFT code", "energy_above_hull_meV_per_atom": 21, "magnetic_order": "ferromagnetic"}, "notes_on_the_results": {"notes": ["Within 1.5 eV of the Fermi level the density of states, per eV and atom and averaged over about 0.1 eV, is highest (2.56) at the lower end of that range. Within 1.5 eV of the Fermi level it is lowest (0.24) at the upper end of that range."]}, "run_times": {"this_property": ["Our DFT code, r²SCAN single point with density of states (8 atoms, 500 k-points, 2,916-point k-mesh for the density of states, spin-polarised): 59 s on 16 vCPUs (Intel Xeon)."]}}